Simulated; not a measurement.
{"material": "amorphous Sb₂₈Ge₂₂Si₂₀Te₃₀", "nominal_atomic_percent": {"Ge": 22.0, "Sb": 28.0, "Si": 20.0, "Te": 30.0}, "how_its_cells_were_made": "A learned potential (a NEP) cooled 6 melts of about 100 atoms (starting temperature 1200 K) at 0.7 K/ps, under 0.3 GPa, and another, PET-MAD, annealed them. VASP, in r²SCAN+rVV10 without spin, then relaxed each glass's atoms and volume at 0 K. The melts were cooled under a load, which was chosen to bring six trial glasses near their measured densities. So fast a quench leaves more disorder than a real glass has, and the composition may really crystallise or unmix.", "cell": "Number 3 of 6. One cell's values scatter about the glass's.", "atoms_in_the_cell": {"Ge": 22, "Sb": 28, "Si": 20, "Te": 30}, "structure": {"method": "A learned potential's quench, last relaxed in r²SCAN+rVV10 by our DFT code.", "cubic_cell_side_angstrom": 14.3, "positions_angstrom": {"Ge": [[7.62, 3.77, 7.96], [5.36, 2.83, 13.37], [13.13, 1.59, 4.93], [5.61, 7.25, 4.47], [13.35, 12.52, 2.62], [9.41, 3.77, 12.79], [9.16, 9.64, 4.69], [11.77, 8.36, 6.67], [11.62, 6.82, 10.96], [13.35, 11.11, 9.14], [6.75, 12.8, 7.79], [9.03, 1.16, 5.45], [8.45, 2.14, 1.63], [7.46, 14.15, 12.97], [3.39, 12.45, 2.71], [9.41, 7.29, 14.13], [10.51, 5.08, 0.25], [9.05, 0.29, 3.13], [7.23, 12.97, 2.93], [11.29, 14.08, 2.12], [8.22, 11.81, 12.2], [12.68, 7.18, 8.7]], "Sb": [[5.86, 2.96, 1.76], [2.96, 3.91, 13.03], [3.19, 3.48, 7.4], [3.31, 12.89, 9.45], [1.5, 6.01, 4.85], [2.92, 10.92, 6.24], [6.92, 4.6, 12.13], [0.56, 8.78, 9.28], [9.59, 4.8, 4.62], [8.48, 1.98, 9.74], [3.37, 9.71, 8.79], [10.65, 10.38, 8.76], [13.36, 2.86, 12.55], [10.41, 11.63, 6.1], [1.42, 7.59, 11.77], [9.56, 8.39, 11.65], [10.97, 4.16, 10.6], [0.78, 4.42, 10.75], [8.03, 7.51, 5.98], [7.21, 3.13, 5.37], [5.3, 4.17, 9.33], [5.83, 11.08, 5.95], [13.64, 12.29, 6.78], [1.1, 2.6, 0.5], [14.13, 9.61, 5.8], [1.93, 13.56, 6.9], [1.93, 6.06, 7.69], [7.46, 7.09, 10.13]], "Si": [[6.43, 9.55, 1.58], [13.27, 7.05, 12.72], [13.09, 10.14, 3.43], [5.88, 1.63, 9.77], [7.18, 7.51, 0.63], [12.88, 5.07, 13.89], [5.09, 0.1, 8.19], [5.51, 0.87, 11.97], [10.11, 3.77, 2.27], [10.03, 0.12, 8.76], [11.12, 8.79, 3.46], [5.7, 6.6, 13.39], [8.88, 13.53, 6.95], [8.09, 10.72, 2.79], [10.75, 8.71, 1.16], [9.06, 1.51, 13.69], [0.22, 11.61, 12.72], [12.8, 8.71, 0.03], [5.22, 13.02, 4.33], [6.36, 13.37, 0.7]], "Te": [[6.44, 11.69, 10.18], [1.79, 2.15, 9.46], [12.28, 10.55, 12.67], [14.14, 13.13, 10.73], [5.24, 8.28, 11.58], [10.3, 12.64, 10.57], [0.21, 5.09, 1.55], [1.22, 13.66, 3.88], [12.37, 0.89, 8.48], [2.24, 10.11, 12.8], [9.53, 5.59, 8.3], [11.05, 2.82, 6.2], [11.2, 0.15, 13.77], [12.29, 2.26, 2.4], [3.56, 6.12, 0.36], [9.89, 11.12, 1.02], [1.07, 3.15, 4.82], [0.35, 9.07, 1.72], [7.47, 9.23, 8.19], [12.23, 6.73, 4.51], [0.43, 13.14, 0.41], [3.3, 13.98, 12.12], [13.47, 4.74, 8.26], [4.23, 0.41, 1.28], [7.25, 5.85, 2.51], [4.13, 5.02, 4.42], [4.69, 0.87, 5.73], [5.61, 11.13, 14.04], [4.34, 9.06, 2.91], [4.36, 7.51, 7.23]]}}, "density": {"method": "The volume that VASP's r²SCAN+rVV10 gave after the learned potential's quench.", "known_error": "It was about 4% under the measured density in 32 chalcogenide glasses and films.", "g_per_cm3": 5.34}, "thermal_conductivity": {"method": "Calculated by the harmonic theory of Allen and Feldman, in r²SCAN+rVV10 without spin, by our plane-wave PAW DFT code. That relaxed the cell's atoms again at its volume, to 0.003 eV/Å, and found its force constants by perturbation theory, at 300 eV and Γ. They were interpolated to 4×4×4 wavevectors. The long-ranged forces of the Born charges are left out in this cell, where the filled and empty levels at that k-point, which may be a defect's, lie within 0.5 eV, and the levels there are smeared by 0.05 eV. A mode's diffusivity sums its couplings to the others by the heat flux, and we gave that sum's delta function a Gaussian's standard deviation of 0.39 meV, which is four spacings of the lower half of the modes. The modes have Bose–Einstein statistics, and the structure is frozen at every temperature. Anharmonicity, the long free paths of sound waves, any electrons' heat and a film's interfaces are left out.", "known_error": "It usually reads low, and it failed its check on changes. For about 35 chalcogenide glasses and films at room temperature, it gave a median of about 0.75 of the measured value, and 0.6 to 1.15 for eight in ten. Most bulk selenides read about 0.7, as did Ge₂Sb₂Te₅, the best-measured film, while one laboratory's films and two Te-rich glasses mostly read high. It followed the changes among bulk Ge–Ga–Se glasses, but among like tellurides it did worse than assuming none. Other temperatures are unchecked, and many such glasses soften or crystallise below 600 K.", "at_300_k_w_per_m_k": 0.17, "along_x_y_and_z_at_300_k_w_per_m_k": [0.166, 0.164, 0.18], "by_temperature_w_per_m_k": {"100 K": 0.156, "150 K": 0.164, "200 K": 0.168, "250 K": 0.169, "300 K": 0.17, "400 K": 0.171, "500 K": 0.171, "600 K": 0.172}}, "run_times": ["r²SCAN+rVV10 relaxation, perturbation theory and Allen–Feldman sums in our DFT code (100 atoms): 858 s on 16 vCPUs (AMD EPYC)."]}